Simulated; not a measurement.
{"formula": "Au5Sn", "space_group": "R32", "property": "surface energy and work function", "of": {"face": "(1 0 -1 1)", "terminations": ["Sn, with Au at 0.73 Å beneath it as cut", "Au, with Au at 0.67 Å and Au at 1.40 Å beneath it as cut"]}, "method": {"name": "r²SCAN on a slab", "program": "dft", "known_error": "In our r²SCAN tests, work functions were 0.2 eV too low on average and up to 0.7 (37 faces of 16 crystals), and five elements' mean surface energies within 21% of measurement; compounds' are untested."}, "notes": ["The surface stress is rough: in our test on one face of a metal, it went from 0.8 to 1.9 N/m with the mesh and the thickness.", "The cut breaks 27.0 Au–Au (2.93 to 2.99 Å) and 23.1 Au–Sn (2.96 to 2.97 Å) bonds per nm², for the two new faces together.", "The slab's two sides differ, so its energy and stress are their means, and any pair of numbers is in the order of the terminations.", "The slab is bare and stoichiometric. A learned potential (PET-OMat) chose its cut and starting positions, from which r²SCAN relaxed it, with its middle held. A reconstruction may have been missed, and no other thickness was tried.", "The values leave out spin–orbit coupling."], "caution": "Some of these results are doubtful; see the notes after them.", "structure": {"cell": {"a": 5.133, "c": 14.513}, "sites": [["Au", "6c", 0, 0, 0.1698], ["Au", "9d", 0.6715, 0, 0], ["Sn", "3b", 0, 0, 0.5]], "relaxed_in": "r²SCAN", "starting_structure": "a measured one from the Crystallography Open Database", "slab": {"atoms": 24, "thickness_A": 17.0, "surface_cell": {"a": 5.13, "b": 5.67, "gamma": 116.9}}}, "values": {"mean_surface_energy_J_per_m2": 0.72, "work_function_eV": [4.52, 5.11], "mean_tensile_surface_stress_averaged_over_directions_N_per_m": 0.9, "outer_atoms_move_out_from_slab_middle_A": [{"Sn": -0.1}, {"Au": -0.56}]}, "ground_state": {"method": "r²SCAN", "program": "dft", "energy_above_hull_meV_per_atom": 35, "magnetic_order": "none"}, "notes_on_the_results": {"notes": ["Relaxing forms new Au–Au bonds of 2.94 Å in place of severed ones.", "It moves Au atoms by up to 1.5 Å, so the values are of a face that has rearranged, and may no longer end as it was cut.", "Another cut of this face gives 0.71 J/m²."]}, "run_times": {"this_property": ["The learned potential PET-OMat, first guess at the structure, which DFT may not use (6 atoms): 10 s on 4 vCPUs (AMD EPYC).", "The learned potential PET-OMat, screening and relaxations of candidate slabs, 3 runs (at most 112 atoms): from 43 s (1 face) to 5.7 min (14 faces) on 16 vCPUs, summing to 7.4 min.", "r²SCAN relaxation in a fixed cell, 4 runs (cell with vacuum): from 50 s (18 atoms, 64 k-points, 4 steps) to 1.7 h (48 atoms, 32 k-points, 20 steps) on 16 vCPUs (AMD EPYC), summing to 1.9 h.", "r²SCAN single point, 6 runs: from 34 s (18 atoms, 121 k-points, cell with vacuum) to 10 min (48 atoms, 66 k-points, cell with vacuum) on 16 vCPUs (AMD EPYC), summing to 19 min.", "r²SCAN single point, 2 runs (6 atoms): 51 s (1,694 k-points) and 1.7 min (1,760 k-points) on 4 vCPUs (AMD EPYC).", "Together these used 38 vCPU-hours.", "These runs were for 4 cuts of its faces together."]}}